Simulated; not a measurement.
{"formula": "C14H15FN2O2S", "space_group": "P-1", "property": "orbital make-up of the electronic states", "method": {"name": "r²SCAN+rVV10, with Löwdin's projections of the states", "program": "our DFT code", "known_error": "In our tests on 61 crystals, our DFT code and VASP agreed within 0.05 eV on a centre and 1 point on a share nine times in ten, but another choice of orbitals often changes a share by 10 to 60% of itself, and typically moves a centre by 0.1 eV, or by 0.3 for an early metal's d and 0.7 for a metal's p."}, "notes": ["Our DFT code projects the states on free atoms' orbitals, made orthogonal by Löwdin's method, and our own script averages over energy, so counts and shares are approximate.", "A shell's centre is the mean energy of the middle 80% of its filled states, over all its element's atoms, and its marks are the means around their 10% and 90% points. Its count includes its share of the bonds, so a formally empty shell has one too.", "Energies are from the valence-band top, and states are counted down to −12 eV. A shell may have gaps between its marks, so its centre is a mean and needn't be a level. Weight in a distant band can pull a mark far out, and the centre too.", "The shares of the highest filled and the lowest empty state are means over any states that are degenerate with them. Those within 0.3 eV can differ, since a flatter band nearby can outweigh that state.", "The rest of the states lies in shells that aren't named, such as most elements' outer s, or in no orbital, as between the atoms.", "The remaining notes are on the crystal's structure and ground state.", "In a crystal of molecules, the gap in r²SCAN+rVV10 was typically 35 to 45% narrower than by G₀W₀ in our tests."], "caution": "Some of these results are doubtful; see the notes after them.", "structure": {"cell": {"a": 7.214, "b": 9.26, "c": 11.159, "alpha": 69.22, "beta": 87.68, "gamma": 69.77}, "sites": [["C", "2i", 0.0163, 0.371, 0.1618], ["C", "2i", 0.0227, 0.7378, 0.3606], ["C", "2i", 0.128, 0.469, 0.1776], ["C", "2i", 0.1401, 0.2109, 0.1478], ["C", "2i", 0.1401, 0.6638, 0.2686], ["C", "2i", 0.175, 0.8146, 0.9003], ["C", "2i", 0.1825, 0.5907, 0.8339], ["C", "2i", 0.1829, 0.0876, 0.394], ["C", "2i", 0.2397, 0.0747, 0.2763], ["C", "2i", 0.275, 0.9612, 0.5096], ["C", "2i", 0.3288, 0.4435, 0.8143], ["C", "2i", 0.3907, 0.9315, 0.2755], ["C", "2i", 0.4247, 0.8229, 0.5044], ["C", "2i", 0.4848, 0.8044, 0.3898], ["H", "2i", 0.0198, 0.6411, 0.4514], ["H", "2i", 0.0874, 0.0738, 0.042], ["H", "2i", 0.0663, 0.1981, 0.3962], ["H", "2i", 0.0899, 0.8164, 0.3811], ["H", "2i", 0.1293, 0.1869, 0.6815], ["H", "2i", 0.1432, 0.758, 0.1763], ["H", "2i", 0.2343, 0.9699, 0.602], ["H", "2i", 0.2579, 0.2296, 0.0859], ["H", "2i", 0.2771, 0.3401, 0.8431], ["H", "2i", 0.2925, 0.5859, 0.3078], ["H", "2i", 0.3518, 0.4757, 0.712], ["H", "2i", 0.4181, 0.6638, 0.8496], ["H", "2i", 0.3954, 0.3061, 0.6087], ["H", "2i", 0.4353, 0.9191, 0.1847], ["H", "2i", 0.4711, 0.4072, 0.8672], ["O", "2i", 0.0408, 0.5623, 0.2467], ["O", "2i", 0.2892, 0.4621, 0.1361], ["N", "2i", 0.016, 0.1583, 0.0836], ["N", "2i", 0.2681, 0.6962, 0.8503], ["S", "2i", 0.3029, 0.9143, 0.9417], ["F", "2i", 0.4817, 0.2994, 0.3842]], "relaxed_in": "r²SCAN+rVV10", "starting_structure": "a measured one from the Crystallography Open Database"}, "values": {"filled_shells": {"C 2p": {"electrons_per_atom": 2.7, "centre_eV": -5.21, "lower_mark_eV": -9.4, "upper_mark_eV": -1.5}, "H 1s": {"electrons_per_atom": 0.7, "centre_eV": -5.77, "lower_mark_eV": -10.3, "upper_mark_eV": -3.0}, "O 2p": {"electrons_per_atom": 4.5, "centre_eV": -4.15, "lower_mark_eV": -8.5, "upper_mark_eV": -1.4}, "N 2p": {"electrons_per_atom": 3.6, "centre_eV": -5.9, "lower_mark_eV": -10.5, "upper_mark_eV": -0.7}, "S 3p": {"electrons_per_atom": 4.4, "centre_eV": -1.19, "lower_mark_eV": -4.8, "upper_mark_eV": -0.1}, "F 2p": {"electrons_per_atom": 5.2, "centre_eV": -6.12, "lower_mark_eV": -9.3, "upper_mark_eV": -3.3}}, "shares_within_0.3_eV_of_the_valence_band_top_percent": {"S 3p": 57, "C 2p": 23, "N 2p": 13, "O 2p": 3, "H 1s": 1, "the rest": 2}, "shares_within_0.3_eV_of_the_conduction_band_bottom_percent": {"C 2p": 64, "O 2p": 12, "S 3p": 8, "N 2p": 7, "H 1s": 4, "the rest": 5}, "shares_of_the_highest_filled_state_percent": {"C 2p": 38, "S 3p": 35, "N 2p": 18, "O 2p": 5, "H 1s": 2, "the rest": 2}, "shares_of_the_lowest_empty_state_percent": {"C 2p": 64, "O 2p": 11, "N 2p": 7, "S 3p": 7, "H 1s": 4, "the rest": 6}}, "ground_state": {"method": "r²SCAN+rVV10", "program": "our DFT code", "energy_above_hull_meV_per_atom": 204, "magnetic_order": "none"}, "notes_on_the_results": {"notes": ["What a shell has below the lowest energy that is counted, as in the 2s bands of N, O and F, is left out, so its count can be short. That limit may run through a band here, so the marks and centres of H 1s and N 2p may depend on it.", "The remaining notes are on the crystal's structure and ground state.", "Its volume ends 7% smaller than in the measured structure from which it began. The calculation leaves out thermal and zero-point expansion."]}, "run_times": {"this_property": ["Our DFT code, r²SCAN+rVV10 single point with density of states (70 atoms, 36 k-points, 378-point k-mesh for the density of states): 2.0 min on 16 vCPUs (AMD EPYC)."]}}